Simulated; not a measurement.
{"material": "In(101) on RhSi(001) (FeSi structure)", "family": "metal films on silicides and a germanide", "design": {"metal": "In(101)", "substrate": "RhSi(001)"}, "interface": "In(101) on RhSi(001) (FeSi structure)", "metal_structure": "body-centred tetragonal", "model": "A clean film on a clean face, at 0 K. It is strained to a common cell with at least six of its atoms to a layer, and never to a smaller one or a multiple of that, even where the two lattices match, so it usually meets the face at many different sites. The work of adhesion is the work to part them, or twice the metal's surface energy if that is less. The contact angle follows from it by the Young–Dupré equation.", "method": "r²SCAN+rVV10 with PAW at 450 eV, in the DFT code. The learned potential PET-MAD searched for the face's reconstruction and the film's placing, and DFT relaxed the lowest that it found, with the ceramic's lower half held and the film's outer layers rigid. There is no dipole correction. Each material's crystal and surface energy, and an insulator's band edges, were calculated once beforehand, and aren't among this design's timed runs.", "check_against_measurements": {"summary": "No measurement of wetting was found for these crystals, so the values are unchecked. On insulating oxides and halides, the same method's changes were 0.73 J/m² off, against 0.84 for predicting none.", "properties": {}}, "work_of_adhesion_J_per_m2": 1.03, "work_to_part_J_per_m2": 1.86, "work_to_part_before_sides_relax_J_per_m2": 2.06, "work_to_part_by_PET_MAD_J_per_m2": 1.4, "given_back_as_sides_relax_J_per_m2": {"film": 0.1, "ceramic": 0.11}, "contact_angle_degrees": 0, "metal_surface_energy_J_per_m2": 0.52, "ceramic_surface_energy_mean_of_both_faces_J_per_m2": 1.84, "first_layer_above_highest_ceramic_atom_angstrom": 2.15, "first_layer_to_nearest_ceramic_atom": {"In–Rh": {"least_angstrom": 2.68, "mean_angstrom": 2.89, "film_atoms": 12, "film_atoms_near_the_least": 11, "near_means_within_angstrom": 0.35}, "In–Si": {"least_angstrom": 2.75, "mean_angstrom": 2.98, "film_atoms": 12, "film_atoms_near_the_least": 9, "near_means_within_angstrom": 0.35}}, "in_the_top_angstrom_of_a_cell_of_the_bare_face": "2 Rh and 2 Si", "area_angstrom2": 109.2, "film_principal_strains": [0.0014, -0.0437], "angle_as_laid_between_film_shortest_in_plane_bond_and_face_shortest_repeat_degrees": 14.0, "k_mesh": [4, 2, 1], "crystals": ["RhSi is indexed in P213, with a = 4.672 Å, as DFT relaxed it. It started from the Materials Project's entry mp-1483, which PET-MAD relaxed first."], "structure_relaxed_by_PET_MAD": {"cell_angstrom": [[4.672, 4.672, 0.0], [-14.017, 9.345, 0.0], [0.0, 0.0, 29.636]], "elements": ["Rh", "Rh", "Rh", "Rh", "Rh", "Si", "Si", "Si", "Si", "Si", "Si", "Si", "Si", "Si", "Si", "Rh", "Rh", "Rh", "Rh", "Rh", "Rh", "Rh", "Rh", "Rh", "Rh", "Si", "Si", "Si", "Si", "Si", "Si", "Si", "Si", "Si", "Si", "Rh", "Rh", "Rh", "Rh", "Rh", "Rh", "Rh", "Rh", "Rh", "Rh", "Si", "Si", "Si", "Si", "Si", "Si", "Si", "Si", "Si", "Si", "Rh", "Rh", "Rh", "Rh", "Rh", "Rh", "Rh", "Rh", "Rh", "Rh", "Si", "Si", "Si", "Si", "Si", "Si", "Si", "Si", "Si", "Si", "Rh", "Rh", "Rh", "Rh", "Rh", "In", "In", "In", "In", "In", "In", "In", "In", "In", "In", "In", "In", "In", "In", "In", "In", "In", "In", "In", "In", "In", "In", "In", "In", "In", "In", "In", "In", "In", "In", "In", "In", "In", "In", "In", "In", "In", "In", "In", "In", "In", "In", "In", "In", "In", "In", "In", "In"], "positions_angstrom": [[-8.545, 10.064, 5.5], [-3.872, 5.392, 5.5], [-3.872, 10.064, 5.5], [-13.217, 10.064, 5.5], [0.8, 5.392, 5.5], [-7.764, 12.335, 5.532], [-3.092, 7.663, 5.532], [-7.764, 7.663, 5.532], [1.581, 2.99, 5.532], [-3.092, 2.99, 5.532], [-6.218, 10.1, 6.176], [-1.546, 5.428, 6.176], [-6.218, 5.428, 6.176], [-10.891, 10.1, 6.176], [3.127, 5.428, 6.176], [-10.085, 7.736, 6.316], [-0.74, 7.736, 6.316], [-5.412, 7.736, 6.316], [-10.085, 12.408, 6.316], [-0.74, 3.064, 6.316], [-12.384, 8.623, 7.76], [-3.04, 8.623, 7.76], [-7.712, 8.623, 7.76], [1.633, 3.95, 7.76], [-3.04, 3.95, 7.76], [-8.603, 10.948, 7.733], [-3.93, 6.275, 7.733], [-8.603, 6.275, 7.733], [0.742, 1.603, 7.733], [0.742, 6.275, 7.733], [-10.082, 8.608, 8.598], [-5.41, 3.935, 8.598], [-5.41, 8.608, 8.598], [3.935, 3.935, 8.598], [-0.737, 3.935, 8.598], [-6.295, 10.967, 8.622], [-1.622, 6.295, 8.622], [-6.295, 6.295, 8.622], [-10.967, 10.967, 8.622], [-1.622, 1.622, 8.622], [-8.633, 10.078, 10.067], [-3.968, 5.406, 10.07], [-3.97, 10.089, 10.052], [0.708, 0.74, 10.057], [0.706, 5.399, 10.059], [-7.733, 12.435, 10.077], [-3.076, 7.765, 10.07], [-7.749, 7.755, 10.086], [1.593, 3.081, 10.074], [-3.076, 3.079, 10.087], [-6.278, 10.109, 10.962], [-1.609, 5.411, 10.954], [-6.289, 5.441, 10.94], [-10.954, 10.108, 10.941], [3.054, 5.438, 10.94], [-10.045, 7.727, 10.98], [-0.704, 7.702, 10.968], [-5.404, 7.76, 10.946], [-10.056, 12.42, 10.944], [-0.718, 3.054, 10.962], [-12.391, 8.7, 12.382], [-3.059, 8.677, 12.351], [-7.728, 8.683, 12.441], [1.605, 4.014, 12.396], [-3.067, 3.991, 12.414], [-8.598, 10.965, 12.426], [-3.892, 6.344, 12.4], [-8.586, 6.293, 12.548], [0.764, 1.636, 12.499], [0.74, 6.292, 12.53], [-10.068, 8.717, 13.218], [-5.429, 4.009, 13.156], [-5.36, 8.723, 13.223], [3.968, 4.075, 13.148], [-0.722, 3.993, 13.219], [-6.287, 11.043, 13.365], [-1.6, 6.324, 13.369], [-6.179, 6.316, 13.283], [-10.889, 11.047, 13.322], [-1.556, 1.667, 13.351], [0.835, 10.192, 15.119], [1.67, 7.322, 15.48], [-2.41, 10.767, 15.833], [-1.58, 7.858, 15.749], [4.072, 9.691, 15.811], [-5.983, 14.792, 15.868], [-5.18, 11.804, 15.769], [0.008, 13.078, 15.963], [-9.602, 15.061, 15.734], [-8.288, 12.348, 15.143], [-2.883, 13.978, 15.245], [-7.488, 17.47, 15.176], [1.728, 7.239, 18.606], [-11.547, 13.561, 18.126], [-1.347, 8.134, 18.73], [-0.658, 4.936, 18.779], [-9.162, 15.904, 18.651], [-5.369, 12.032, 18.737], [-4.445, 9.0, 18.877], [0.952, 10.418, 18.327], [-8.413, 12.782, 18.414], [-7.654, 9.634, 18.4], [-2.09, 11.322, 18.764], [-6.066, 15.243, 18.79], [2.367, 9.536, 21.437], [-10.872, 15.766, 21.437], [-0.748, 10.315, 21.437], [0.03, 7.2, 21.437], [-8.536, 18.103, 21.437], [-4.642, 14.209, 21.437], [-3.863, 11.094, 21.437], [-3.084, 7.979, 21.437], [-7.757, 14.988, 21.437], [-6.978, 11.873, 21.437], [-1.527, 13.43, 21.437], [-10.093, 12.651, 21.437], [0.499, 8.841, 24.136], [1.278, 5.726, 24.136], [-2.616, 9.62, 24.136], [-1.837, 6.504, 24.136], [3.614, 8.062, 24.136], [-6.51, 13.513, 24.136], [-5.731, 10.398, 24.136], [-0.28, 11.956, 24.136], [-9.624, 14.292, 24.136], [-8.846, 11.177, 24.136], [-3.394, 12.734, 24.136], [-7.288, 16.628, 24.136]]}, "structure_relaxed_by_DFT": {"cell_angstrom": [[4.672, 4.672, 0.0], [-14.017, 9.345, 0.0], [0.0, 0.0, 29.636]], "elements": ["Rh", "Rh", "Rh", "Rh", "Rh", "Si", "Si", "Si", "Si", "Si", "Si", "Si", "Si", "Si", "Si", "Rh", "Rh", "Rh", "Rh", "Rh", "Rh", "Rh", "Rh", "Rh", "Rh", "Si", "Si", "Si", "Si", "Si", "Si", "Si", "Si", "Si", "Si", "Rh", "Rh", "Rh", "Rh", "Rh", "Rh", "Rh", "Rh", "Rh", "Rh", "Si", "Si", "Si", "Si", "Si", "Si", "Si", "Si", "Si", "Si", "Rh", "Rh", "Rh", "Rh", "Rh", "Rh", "Rh", "Rh", "Rh", "Rh", "Si", "Si", "Si", "Si", "Si", "Si", "Si", "Si", "Si", "Si", "Rh", "Rh", "Rh", "Rh", "Rh", "In", "In", "In", "In", "In", "In", "In", "In", "In", "In", "In", "In", "In", "In", "In", "In", "In", "In", "In", "In", "In", "In", "In", "In", "In", "In", "In", "In", "In", "In", "In", "In", "In", "In", "In", "In", "In", "In", "In", "In", "In", "In", "In", "In", "In", "In", "In", "In"], "positions_angstrom": [[-8.545, 10.064, 5.5], [-3.872, 5.392, 5.5], [-3.872, 10.064, 5.5], [-13.217, 10.064, 5.5], [0.8, 5.392, 5.5], [-7.764, 12.335, 5.532], [-3.092, 7.663, 5.532], [-7.764, 7.663, 5.532], [1.581, 2.99, 5.532], [-3.092, 2.99, 5.532], [-6.218, 10.1, 6.176], [-1.546, 5.428, 6.176], [-6.218, 5.428, 6.176], [-10.891, 10.1, 6.176], [3.127, 5.428, 6.176], [-10.085, 7.736, 6.316], [-0.74, 7.736, 6.316], [-5.412, 7.736, 6.316], [-10.085, 12.408, 6.316], [-0.74, 3.064, 6.316], [-12.384, 8.623, 7.76], [-3.04, 8.623, 7.76], [-7.712, 8.623, 7.76], [1.633, 3.95, 7.76], [-3.04, 3.95, 7.76], [-8.603, 10.948, 7.733], [-3.93, 6.275, 7.733], [-8.603, 6.275, 7.733], [0.742, 1.603, 7.733], [0.742, 6.275, 7.733], [-10.082, 8.608, 8.598], [-5.41, 3.935, 8.598], [-5.41, 8.608, 8.598], [3.935, 3.935, 8.598], [-0.737, 3.935, 8.598], [-6.295, 10.967, 8.622], [-1.622, 6.295, 8.622], [-6.295, 6.295, 8.622], [-10.967, 10.967, 8.622], [-1.622, 1.622, 8.622], [-8.635, 10.09, 10.067], [-3.963, 5.422, 10.074], [-3.966, 10.1, 10.065], [0.709, 0.751, 10.062], [0.699, 5.412, 10.063], [-7.729, 12.435, 10.094], [-3.073, 7.77, 10.091], [-7.747, 7.755, 10.099], [1.591, 3.078, 10.081], [-3.079, 3.081, 10.1], [-6.268, 10.122, 10.949], [-1.605, 5.424, 10.951], [-6.274, 5.45, 10.935], [-10.938, 10.124, 10.939], [3.066, 5.452, 10.922], [-10.052, 7.737, 10.969], [-0.72, 7.718, 10.947], [-5.388, 7.765, 10.946], [-10.056, 12.424, 10.923], [-0.718, 3.059, 10.951], [-12.361, 8.726, 12.359], [-3.026, 8.705, 12.357], [-7.706, 8.7, 12.396], [1.64, 4.04, 12.35], [-3.039, 3.994, 12.384], [-8.598, 10.975, 12.431], [-3.866, 6.344, 12.415], [-8.587, 6.308, 12.56], [0.779, 1.663, 12.49], [0.736, 6.297, 12.505], [-10.048, 8.737, 13.222], [-5.381, 4.038, 13.144], [-5.341, 8.752, 13.202], [4.016, 4.094, 13.106], [-0.689, 4.001, 13.212], [-6.298, 11.058, 13.323], [-1.586, 6.349, 13.353], [-6.174, 6.352, 13.25], [-10.893, 11.1, 13.288], [-1.551, 1.671, 13.329], [0.813, 10.232, 15.157], [1.585, 7.348, 15.371], [-2.375, 10.842, 15.804], [-1.64, 7.922, 15.672], [4.057, 9.746, 15.747], [-6.125, 14.829, 15.793], [-5.186, 11.792, 15.709], [0.03, 13.127, 15.874], [-9.311, 15.303, 15.568], [-8.353, 12.314, 15.104], [-2.913, 13.961, 15.164], [-7.275, 17.856, 15.127], [1.632, 7.136, 18.464], [-11.573, 13.49, 18.184], [-1.394, 8.043, 18.629], [-0.724, 4.75, 18.646], [-9.234, 15.768, 18.563], [-5.411, 12.002, 18.635], [-4.485, 8.948, 18.771], [0.907, 10.367, 18.36], [-8.465, 12.692, 18.284], [-7.678, 9.589, 18.283], [-2.144, 11.237, 18.694], [-6.116, 15.151, 18.692], [2.361, 9.463, 21.322], [-10.877, 15.693, 21.322], [-0.754, 10.242, 21.322], [0.025, 7.126, 21.322], [-8.541, 18.029, 21.322], [-4.647, 14.135, 21.322], [-3.868, 11.02, 21.322], [-3.09, 7.905, 21.322], [-7.762, 14.914, 21.322], [-6.984, 11.799, 21.322], [-1.532, 13.356, 21.322], [-10.098, 12.578, 21.322], [0.494, 8.767, 24.021], [1.273, 5.652, 24.021], [-2.621, 9.546, 24.021], [-1.842, 6.431, 24.021], [3.609, 7.988, 24.021], [-6.515, 13.44, 24.021], [-5.736, 10.324, 24.021], [-0.285, 11.882, 24.021], [-9.63, 14.218, 24.021], [-8.851, 11.103, 24.021], [-3.4, 12.661, 24.021], [-7.294, 16.554, 24.021]]}, "work_of_adhesion_is_capped": "The calculated work to part is larger than the metal's own work of cohesion, so the work of adhesion is the latter. The work to part is the interface's, and a margin of under about 0.1 J/m² doesn't settle which would break first.", "run_times": ["search of a film's placings with PET-MAD (128 atoms): 161 s on 16 vCPUs (AMD EPYC).", "r²SCAN+rVV10 relaxation of a slab, 5 runs (48 to 128 atoms): 37 to 625 s each on 16 vCPUs (AMD EPYC, Intel Xeon)."]}